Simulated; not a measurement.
{"formula": "Cu2GeO3", "space_group": "Imm2", "property": "Bader charges", "method": {"name": "r²SCAN, with Bader's analysis of the density", "program": "our DFT code", "known_error": "In our tests on over 100 crystals, our DFT code's and VASP's mean charges of an element differed by 0.01 e in the median, and by about 0.3 e at most, in perchlorates, where our DFT code's match a calculation with all the electrons."}, "notes": ["A Bader charge is not an oxidation state: in a salt it's usually smaller, and in an alloy it also counts how the atoms share the space.", "Our own script averages the atoms' charges, and gives any maximum of the density on a bond between two like atoms of a non-metal or metalloid to those atoms.", "Electrons between the atoms, as in an electride, count as an atom's unless the density has a maximum there.", "The remaining notes are on the crystal's structure and ground state.", "r²SCAN binds monovalent Cu in oxides too weakly against divalent Cu and the metal, by about 0.1 eV for each Cu atom in our test against measurement. So it makes Cu₂O unstable against CuO and Cu, though the real one is stable.", "r²SCAN puts Cu's and Ag's filled d levels too high, so such a compound's gap is typically 0.8 to 1.5 eV too narrow, and can close."], "caution": "The crystal's structure or ground state is in some doubt; see the notes after the results.", "values": {"mean_charges_e": {"Cu": 0.67, "Ge": 2.41, "O": -1.25}, "mean_basin_volumes_Å3": {"Cu": 12.5, "Ge": 8.0, "O": 12.7}}, "structure": {"cell": {"a": 2.997, "b": 10.918, "c": 4.344}, "sites": [["Cu", "4d", 0, 0.28, 0], ["Ge", "2a", 0, 0, 0.032], ["O", "2b", 0, 0.5, 0.3044], ["O", "4d", 0, 0.1342, 0.254]], "relaxed_in": "r²SCAN", "starting_structure": "a calculated one from the Open Quantum Materials Database"}, "ground_state": {"method": "r²SCAN", "program": "our DFT code", "energy_above_hull_meV_per_atom": 200, "magnetic_order": "none"}, "notes_on_the_results": {"notes": ["The remaining notes are on the crystal's structure and ground state.", "Another structure of this formula, one built by analogy in space group P2_12_12_1, lies 30 meV per atom below the crystal."]}, "run_times": {"this_property": ["Our DFT code, r²SCAN single point with Bader charges (6 atoms, 1,296 k-points): 26 s on 4 vCPUs (AMD EPYC)."]}}